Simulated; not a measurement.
{"material": "Pnma Pd₃B(010) on Pm-3m YAg(110)", "family": "joints between two conductors", "design": {"substrate": "YAg", "film": "Pd3B", "fit": 1}, "method": "One abrupt interface between two stoichiometric slabs in vacuum, at 0 K, with the film strained to the substrate. Indices are on the axes of each space group's standard setting. Each crystal was relaxed beforehand in r²SCAN+rVV10 in VASP. The learned potential PET-MAD ranked its faces and endings, and with D3 chose the arrangement, and but for magnetic metals and some other magnets set the film's thinning and inner displacements and each slab's far face, which DFT holds as they are. r²SCAN+rVV10 in our DFT code (PAW, 480 eV, dipole correction) relaxed up to 6 Å on each side of the interface, and the same atoms of each slab alone, for up to three pairs of endings. The values are those of the pair with the highest work of separation less the cost of its two cuts, which is the potential's less what the bare slabs gain in DFT.", "check_against_measurements": {"summary": "The works were compared with published values for 30 pairs. The 6 pairs of solid elements, whose values rest on estimated surface energies, were 0.27 J/m² off (root mean square), but the 24 of a metal on a carbide, nitride or boride, mostly measured as liquid drops and then raised by 28% (the median by which the solid metals' calculated surface energies exceed their liquids' measured surface tensions), were 1.3 J/m² too high on average, and their differences hardly beat predicting none (1.15 against 1.26 J/m²). The work functions of 41 faces, nearly all of elements, were 0.31 eV off, and 0.11 eV too low on average. Works between other compounds, and the distance, are unchecked. About a fifth of the library was added after this comparison: most of its magnets, ordered alloys and semimetals, every crystal of over 24 atoms, and those with Pr, Nd or a noble gas.", "properties": {"work of separation": {"bar": "missed, with an error in a change of 1.18 J/m², against a bar of 0.45 and 1.44 for predicting no change", "least_change_taken_as_resolved": "1.45 J/m²"}, "contact potential": {"bar": "missed, with an error in a change of 0.41 eV, against a bar of 0.30 and 0.82 for predicting no change", "least_change_taken_as_resolved": "0.45 eV"}}}, "warnings": ["Nothing tests how far the two crystals would react in time, or whether this interface could be grown. Other faces, endings or oxygen contents can give very different values."], "substrate": {"formula": "YAg", "space_group": "Pm-3m", "lattice_lengths_A": [3.61, 3.61, 3.61], "face": "(110)", "cells_in_the_ending": 1, "outer_planes_before_relaxing": "YAg, YAg at 2.6 Å", "on_the_relaxed_bare_face": "each element's outermost atom lies at a depth of 0.0 Å for Y and 0.2 Å for Ag", "bare_work_function_eV": 3.4}, "film": {"formula": "Pd3B", "space_group": "Pnma", "lattice_lengths_A": [5.474, 7.608, 4.852], "face": "(010)", "cells_in_the_ending": 1, "outer_planes_before_relaxing": "Pd₂, Pd₂B₂ at 1.4 Å, Pd₂ at 2.7 Å", "on_the_relaxed_bare_face": "each element's outermost atom lies at a depth of 0.0 Å for Pd and 1.3 Å for B", "note": "The lattice lengths are the unstrained crystal's, and the bare levels the strained film's.", "bare_work_function_eV": 4.36}, "fit": "5 cells of Pd₃B(010) on 7 of YAg(110), with [10-2] along [2-21], in 129.0 Å² and 230 atoms; the film is strained by +0.0% and −2.8% in the plane and +2.2% along its normal", "values": {"work_of_separation_J_per_m2": 3.08, "shortest_distance_across_A": 2.59, "contact_potential_eV": 0.96}, "standard_errors": {}, "definitions": {"work_of_separation_J_per_m2": "The energy to part the interface into two relaxed slabs, with the film still strained.", "shortest_distance_across_A": "The shortest distance between an atom of the substrate and one of the film.", "contact_potential_eV": "The film's work function less the substrate's, on the bare faces that join."}, "search": ["the learned potential PET-MAD, with D3's dispersion, relaxed 32 placings, and has a work of separation of 3.21 J/m² for this one", "YAg ends, before relaxing and in one cell of its face, in YAg, YAg at 2.6 Å", "Pd₃B ends, before relaxing and in one cell of its face, in Pd₂, Pd₂B₂ at 1.4 Å, Pd₂ at 2.7 Å"], "other_endings": [], "bonding": "shortest distance across 2.59 Å (Pd–Y, the film's atom first); contacts within 1.17 times their covalent radii and 0.7 Å of both atoms' shortest: Pd–Y 19.4 per nm² at 2.59–3.39 Å, Pd–Ag 7.8 per nm² at 2.61–3.09 Å, B–Y 1.6 per nm² at 3.04–3.07 Å", "structure": {"cell_A": [[3.61, 10.211, 0.0], [-10.83, 5.105, 0.0], [0.0, 0.0, 40.32]], "symbols": "Y Ag Y Ag Y Ag Y Ag Y Ag Y Ag Y Ag Y Ag Y Ag Y Ag Y Ag Y Ag Y Ag Y Ag Y Ag Y Ag Y Ag Y Ag Y Ag Y Ag Y Ag Y Ag Y Ag Y Ag Y Ag Y Ag Y Ag Y Ag Y Ag Y Ag Y Ag Y Ag Y Ag Y Ag Y Ag Pd Pd Pd Pd B B Pd Pd Pd Pd Pd Pd B B Pd Pd Pd Pd Pd Pd B B Pd Pd Pd Pd Pd Pd B B Pd Pd Pd Pd Pd Pd B B Pd Pd Pd Pd Pd Pd B B Pd Pd Pd Pd Pd Pd B B Pd Pd Pd Pd Pd Pd B B Pd Pd Pd Pd Pd Pd B B Pd Pd Pd Pd Pd Pd B B Pd Pd Pd Pd Pd Pd B B Pd Pd Pd Pd Pd Pd B B Pd Pd Pd Pd Pd Pd B B Pd Pd Pd Pd Pd Pd B B Pd Pd Pd Pd Pd Pd B B Pd Pd Pd Pd Pd Pd B B Pd Pd Pd Pd Pd Pd B B Pd Pd Pd Pd Pd Pd B B Pd Pd Pd Pd Pd Pd B B Pd Pd Pd Pd Pd Pd B B Pd Pd", "substrate_atoms": 70, "positions_from_the_learned_potential_A": [[-7.22, 5.1, 6.86], [-5.42, 7.65, 7.08], [-7.22, 7.65, 9.44], [-5.41, 5.1, 9.34], [-7.22, 5.11, 11.98], [-5.42, 7.66, 11.98], [-7.22, 7.68, 14.43], [-5.15, 5.06, 14.67], [-7.18, 5.2, 16.86], [-5.29, 7.69, 16.83], [-7.22, 10.21, 6.86], [-5.42, 12.76, 7.08], [-7.22, 12.76, 9.44], [-5.41, 10.21, 9.34], [-7.22, 10.21, 11.98], [-5.42, 12.76, 11.98], [-7.16, 12.73, 14.4], [-5.43, 10.24, 14.85], [-7.32, 9.94, 17.6], [-5.47, 12.9, 16.77], [-3.61, 5.1, 6.86], [-1.81, 7.65, 7.08], [-3.61, 7.65, 9.44], [-1.8, 5.1, 9.34], [-3.61, 5.11, 11.98], [-1.8, 7.66, 11.98], [-3.69, 7.74, 14.37], [-2.0, 5.12, 14.73], [-3.62, 5.13, 17.66], [-2.02, 7.55, 16.56], [-3.61, 10.21, 6.86], [-1.81, 12.76, 7.08], [-3.61, 12.76, 9.44], [-1.8, 10.21, 9.34], [-3.61, 10.21, 11.98], [-1.8, 12.76, 11.98], [-3.58, 12.76, 14.42], [-1.85, 10.18, 14.84], [-3.5, 10.71, 17.65], [-5.41, 2.81, 16.75], [-7.22, 15.31, 6.86], [-9.03, 7.65, 7.08], [-0.0, 2.55, 9.44], [-9.02, 5.1, 9.34], [0.0, 0.0, 11.98], [-9.02, 7.66, 11.98], [-0.09, 2.59, 14.53], [-9.25, 5.14, 14.7], [-10.74, 5.11, 17.71], [-9.08, 7.54, 16.74], [0.0, 5.1, 6.86], [1.8, 7.65, 7.08], [-0.0, 7.65, 9.44], [-9.02, 10.21, 9.34], [0.0, 5.11, 11.98], [1.8, 7.66, 11.98], [0.0, 7.68, 14.4], [-8.92, 10.22, 14.66], [0.05, 5.28, 17.1], [1.98, 7.52, 16.64], [0.0, 10.21, 6.86], [-1.81, 2.55, 7.08], [-3.61, 2.55, 9.44], [1.81, 10.21, 9.34], [0.0, 10.21, 11.98], [-1.8, 2.55, 11.98], [-3.52, 2.4, 14.65], [1.93, 10.12, 14.85], [-0.14, 9.53, 17.6], [-1.77, 2.62, 17.26], [-3.4, 4.0, 33.46], [-1.02, 2.46, 33.46], [-5.77, 3.07, 32.17], [0.28, 11.76, 32.15], [-1.74, 3.97, 32.13], [-1.19, 0.85, 32.14], [-1.08, 2.47, 30.73], [-3.4, 4.07, 30.74], [-1.08, 12.16, 29.65], [1.24, 10.56, 29.65], [0.01, 1.36, 28.27], [-2.45, 2.86, 28.27], [-0.43, 10.65, 28.27], [-4.58, 3.58, 28.27], [1.24, 10.58, 26.89], [-1.08, 12.17, 26.89], [-3.4, 4.07, 25.77], [-1.07, 2.48, 25.76], [-5.78, 3.09, 24.38], [-3.32, 1.58, 24.38], [-1.73, 4.0, 24.38], [-1.18, 0.86, 24.39], [-1.07, 2.5, 23.0], [-3.42, 4.07, 23.02], [-1.13, 12.16, 21.9], [1.23, 10.58, 21.91], [0.07, 1.38, 20.57], [-2.5, 2.88, 20.55], [-0.49, 10.63, 20.61], [-4.57, 3.56, 20.55], [1.42, 10.84, 19.22], [-1.07, 12.09, 19.11], [-7.01, 8.09, 33.46], [-4.63, 6.54, 33.46], [-9.38, 7.15, 32.17], [-6.94, 5.63, 32.15], [-5.35, 8.06, 32.13], [-4.8, 4.93, 32.14], [-4.69, 6.55, 30.73], [-7.01, 8.16, 30.74], [-8.3, 6.03, 29.65], [-5.98, 4.43, 29.65], [-3.6, 5.44, 28.27], [-6.06, 6.94, 28.27], [-7.65, 4.52, 28.27], [-8.19, 7.66, 28.27], [-5.98, 4.45, 26.89], [-8.3, 6.04, 26.89], [-7.01, 8.16, 25.77], [-4.68, 6.57, 25.76], [-9.39, 7.17, 24.38], [-6.93, 5.67, 24.38], [-5.34, 8.09, 24.38], [-4.79, 4.95, 24.39], [-4.69, 6.59, 23.01], [-7.01, 8.18, 23.0], [-8.32, 6.06, 21.93], [-5.98, 4.45, 21.91], [-3.65, 5.46, 20.56], [-6.11, 6.91, 20.47], [-7.7, 4.49, 20.66], [-8.16, 7.7, 20.55], [-5.98, 4.43, 19.15], [-8.37, 6.0, 19.17], [0.21, 7.06, 33.46], [-8.24, 10.63, 33.46], [-2.16, 6.13, 32.17], [0.28, 4.61, 32.15], [1.87, 7.04, 32.13], [-8.41, 9.01, 32.14], [-8.3, 10.64, 30.73], [0.21, 7.14, 30.74], [-1.08, 5.01, 29.65], [-9.59, 8.52, 29.65], [-7.21, 9.53, 28.27], [1.16, 5.92, 28.27], [-0.43, 3.5, 28.27], [-0.97, 6.64, 28.27], [-9.59, 8.54, 26.89], [-1.08, 5.02, 26.89], [0.21, 7.14, 25.77], [-8.29, 10.65, 25.76], [-2.17, 6.15, 24.38], [0.29, 4.65, 24.38], [1.88, 7.07, 24.38], [-8.4, 9.03, 24.39], [-8.3, 10.68, 23.0], [0.21, 7.18, 22.98], [-1.09, 5.05, 21.97], [-9.56, 8.58, 21.9], [-7.24, 9.57, 20.48], [1.1, 5.92, 20.36], [-0.46, 3.46, 20.7], [-0.94, 6.7, 20.57], [1.17, 3.43, 19.14], [-1.28, 4.92, 19.3], [-3.4, 11.15, 33.46], [-1.02, 9.61, 33.46], [-5.77, 10.22, 32.17], [-3.33, 8.69, 32.15], [-1.74, 11.12, 32.13], [-1.19, 7.99, 32.14], [-1.08, 9.62, 30.73], [-3.4, 11.22, 30.74], [-4.69, 9.09, 29.65], [-2.37, 7.5, 29.65], [0.01, 8.51, 28.27], [-2.45, 10.01, 28.27], [-4.04, 7.59, 28.27], [-4.58, 10.73, 28.27], [-2.37, 7.52, 26.89], [-4.69, 9.1, 26.89], [-3.4, 11.22, 25.77], [-1.07, 9.63, 25.76], [-5.78, 10.23, 24.38], [-3.32, 8.73, 24.38], [-1.73, 11.15, 24.38], [-1.18, 8.01, 24.39], [-1.09, 9.65, 22.99], [-3.42, 11.24, 22.99], [-4.7, 9.12, 21.89], [-2.37, 7.54, 21.89], [0.02, 8.57, 20.41], [-2.48, 9.98, 20.35], [-4.07, 7.57, 20.58], [-4.57, 10.75, 20.52], [-2.39, 7.51, 19.15], [-4.9, 9.01, 19.18], [-10.62, 5.02, 33.46], [-4.63, 13.69, 33.46], [1.45, 9.2, 32.17], [-6.94, 12.78, 32.15], [-8.96, 4.99, 32.13], [-4.8, 12.08, 32.14], [-4.69, 13.7, 30.73], [-10.62, 5.09, 30.74], [2.53, 8.07, 29.65], [-5.98, 11.58, 29.65], [-3.6, 12.59, 28.27], [-6.06, 14.09, 28.27], [-7.65, 11.67, 28.27], [2.64, 9.71, 28.27], [-5.98, 11.6, 26.89], [2.53, 8.08, 26.89], [-10.62, 5.09, 25.77], [-4.68, 13.72, 25.76], [1.44, 9.21, 24.38], [-6.93, 12.81, 24.38], [-8.95, 5.02, 24.38], [-4.79, 12.09, 24.39], [-4.7, 13.73, 22.99], [-10.63, 5.1, 23.01], [2.52, 8.09, 21.9], [-5.98, 11.61, 21.87], [-3.57, 12.58, 20.44], [-6.07, 14.1, 20.4], [-7.72, 11.67, 20.58], [2.7, 9.73, 20.58], [-5.94, 11.71, 19.14], [2.42, 8.08, 19.16]], "relaxed_positions_A": [[-7.22, 5.1, 6.86], [-5.42, 7.65, 7.08], [-7.22, 7.65, 9.44], [-5.41, 5.1, 9.34], [-7.22, 5.11, 11.98], [-5.42, 7.66, 11.98], [-7.23, 7.66, 14.42], [-5.11, 5.04, 14.67], [-7.18, 5.18, 16.84], [-5.26, 7.67, 16.81], [-7.22, 10.21, 6.86], [-5.42, 12.76, 7.08], [-7.22, 12.76, 9.44], [-5.41, 10.21, 9.34], [-7.22, 10.21, 11.98], [-5.42, 12.76, 11.98], [-7.15, 12.72, 14.39], [-5.42, 10.23, 14.82], [-7.32, 9.9, 17.59], [-5.51, 12.91, 16.76], [-3.61, 5.1, 6.86], [-1.81, 7.65, 7.08], [-3.61, 7.65, 9.44], [-1.8, 5.1, 9.34], [-3.61, 5.11, 11.98], [-1.8, 7.66, 11.98], [-3.69, 7.74, 14.37], [-2.02, 5.12, 14.74], [-3.63, 5.12, 17.69], [-2.05, 7.58, 16.57], [-3.61, 10.21, 6.86], [-1.81, 12.76, 7.08], [-3.61, 12.76, 9.44], [-1.8, 10.21, 9.34], [-3.61, 10.21, 11.98], [-1.8, 12.76, 11.98], [-3.58, 12.77, 14.41], [-1.86, 10.2, 14.83], [-3.49, 10.72, 17.65], [-5.37, 2.8, 16.74], [-7.22, 15.31, 6.86], [-9.03, 7.65, 7.08], [-0.0, 2.55, 9.44], [-9.02, 5.1, 9.34], [0.0, 0.0, 11.98], [-9.02, 7.66, 11.98], [-0.07, 2.62, 14.51], [-9.28, 5.14, 14.71], [-10.75, 5.14, 17.69], [-9.08, 7.53, 16.74], [0.0, 5.1, 6.86], [1.8, 7.65, 7.08], [-0.0, 7.65, 9.44], [-9.02, 10.21, 9.34], [0.0, 5.11, 11.98], [1.8, 7.66, 11.98], [-0.01, 7.67, 14.4], [-8.9, 10.22, 14.66], [0.05, 5.3, 17.11], [2.0, 7.53, 16.62], [0.0, 10.21, 6.86], [-1.81, 2.55, 7.08], [-3.61, 2.55, 9.44], [1.81, 10.21, 9.34], [0.0, 10.21, 11.98], [-1.8, 2.55, 11.98], [-3.51, 2.39, 14.61], [1.94, 10.12, 14.81], [-0.14, 9.55, 17.57], [-1.76, 2.64, 17.27], [-3.42, 4.02, 33.46], [-1.05, 2.48, 33.46], [-5.79, 3.09, 32.17], [0.25, 11.78, 32.15], [-1.77, 3.99, 32.14], [-1.22, 0.86, 32.14], [-1.11, 2.49, 30.74], [-3.43, 4.09, 30.74], [-1.11, 12.17, 29.65], [1.22, 10.58, 29.65], [-0.02, 1.38, 28.27], [-2.48, 2.88, 28.27], [-0.46, 10.67, 28.27], [-4.61, 3.6, 28.27], [1.22, 10.6, 26.89], [-1.11, 12.19, 26.89], [-3.43, 4.09, 25.77], [-1.1, 2.5, 25.77], [-5.81, 3.1, 24.39], [-3.35, 1.6, 24.39], [-1.76, 4.02, 24.38], [-1.21, 0.88, 24.39], [-1.08, 2.52, 23.0], [-3.44, 4.07, 23.03], [-1.14, 12.17, 21.89], [1.23, 10.59, 21.91], [0.07, 1.39, 20.59], [-2.51, 2.88, 20.56], [-0.5, 10.6, 20.63], [-4.57, 3.56, 20.53], [1.42, 10.85, 19.21], [-1.08, 12.06, 19.12], [-7.03, 8.1, 33.46], [-4.66, 6.56, 33.46], [-9.4, 7.17, 32.17], [-6.97, 5.65, 32.15], [-5.38, 8.08, 32.14], [-4.83, 4.95, 32.14], [-4.72, 6.57, 30.74], [-7.04, 8.18, 30.74], [-8.33, 6.05, 29.65], [-6.0, 4.45, 29.65], [-3.63, 5.46, 28.27], [-6.09, 6.96, 28.27], [-7.68, 4.54, 28.27], [-8.22, 7.68, 28.27], [-6.0, 4.47, 26.89], [-8.33, 6.06, 26.89], [-7.04, 8.18, 25.77], [-4.71, 6.59, 25.77], [-9.42, 7.19, 24.39], [-6.96, 5.69, 24.39], [-5.37, 8.11, 24.38], [-4.82, 4.97, 24.39], [-4.7, 6.6, 23.01], [-7.03, 8.18, 23.01], [-8.34, 6.07, 21.92], [-5.99, 4.46, 21.91], [-3.66, 5.46, 20.6], [-6.11, 6.9, 20.5], [-7.69, 4.52, 20.65], [-8.16, 7.71, 20.56], [-6.02, 4.38, 19.14], [-8.36, 6.02, 19.15], [0.19, 7.08, 33.46], [-8.27, 10.65, 33.46], [-2.18, 6.15, 32.17], [0.25, 4.63, 32.15], [1.84, 7.05, 32.14], [-8.44, 9.03, 32.14], [-8.33, 10.66, 30.74], [0.18, 7.16, 30.74], [-1.11, 5.03, 29.65], [-9.61, 8.54, 29.65], [-7.24, 9.55, 28.27], [1.13, 5.94, 28.27], [-0.46, 3.52, 28.27], [-1.0, 6.66, 28.27], [-9.61, 8.56, 26.89], [-1.11, 5.04, 26.89], [0.18, 7.16, 25.77], [-8.32, 10.67, 25.77], [-2.2, 6.17, 24.39], [0.26, 4.67, 24.39], [1.85, 7.09, 24.38], [-8.43, 9.05, 24.39], [-8.3, 10.7, 23.01], [0.19, 7.18, 22.99], [-1.11, 5.06, 21.97], [-9.56, 8.61, 21.91], [-7.22, 9.57, 20.49], [1.11, 5.91, 20.43], [-0.47, 3.46, 20.74], [-0.94, 6.7, 20.56], [1.16, 3.43, 19.14], [-1.27, 4.92, 19.3], [-3.42, 11.17, 33.46], [-1.05, 9.63, 33.46], [-5.79, 10.24, 32.17], [-3.36, 8.71, 32.15], [-1.77, 11.14, 32.14], [-1.22, 8.01, 32.14], [-1.11, 9.64, 30.74], [-3.43, 11.24, 30.74], [-4.72, 9.11, 29.65], [-2.39, 7.51, 29.65], [-0.02, 8.53, 28.27], [-2.48, 10.02, 28.27], [-4.07, 7.6, 28.27], [-4.61, 10.75, 28.27], [-2.39, 7.53, 26.89], [-4.72, 9.12, 26.89], [-3.43, 11.24, 25.77], [-1.1, 9.65, 25.77], [-5.81, 10.25, 24.39], [-3.35, 8.75, 24.39], [-1.76, 11.17, 24.38], [-1.21, 8.03, 24.39], [-1.1, 9.66, 22.99], [-3.44, 11.24, 23.0], [-4.72, 9.12, 21.88], [-2.37, 7.56, 21.9], [0.04, 8.55, 20.42], [-2.49, 9.97, 20.39], [-4.08, 7.57, 20.59], [-4.6, 10.73, 20.48], [-2.39, 7.49, 19.16], [-4.88, 8.98, 19.16], [-10.64, 5.04, 33.46], [-4.66, 13.71, 33.46], [1.43, 9.22, 32.17], [-6.97, 12.8, 32.15], [-8.99, 5.01, 32.14], [-4.83, 12.1, 32.14], [-4.72, 13.72, 30.74], [-10.65, 5.11, 30.74], [2.5, 8.09, 29.65], [-6.0, 11.6, 29.65], [-3.63, 12.61, 28.27], [-6.09, 14.11, 28.27], [-7.68, 11.69, 28.27], [2.61, 9.73, 28.27], [-6.0, 11.62, 26.89], [2.5, 8.1, 26.89], [-10.65, 5.11, 25.77], [-4.71, 13.73, 25.77], [1.41, 9.23, 24.39], [-6.96, 12.83, 24.39], [-8.98, 5.04, 24.38], [-4.82, 12.11, 24.39], [-4.71, 13.74, 22.99], [-10.66, 5.11, 23.01], [2.51, 8.1, 21.88], [-5.98, 11.63, 21.87], [-3.6, 12.57, 20.49], [-6.07, 14.11, 20.42], [-7.72, 11.66, 20.57], [2.69, 9.74, 20.55], [-5.95, 11.7, 19.11], [2.44, 8.06, 19.15]], "largest_force_eV_per_A": 0.016}, "run_times": ["structure search with the learned potential PET-MAD and D3 (230 atoms): 359 s on 16 vCPUs (AMD EPYC).", "r²SCAN+rVV10 relaxation of a slab in our DFT code, 3 runs (70 to 230 atoms): 83 to 1,285 s each on 16 vCPUs (AMD EPYC, Intel Xeon).", "r²SCAN+rVV10 single point of a slab in our DFT code (230 atoms): 489 s on 60 vCPUs (AMD EPYC).", "r²SCAN+rVV10 single point of a slab in our DFT code, 2 runs (70 to 160 atoms): 98 to 793 s each on 16 vCPUs (AMD EPYC, Intel Xeon)."]}